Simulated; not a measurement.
{"formula": "MgGa2O4", "space_group": "P4_122", "property": "point defect", "of": {"defect": "interstitial H"}, "method": {"name": "r²SCAN supercell at one k-point, searched from several starting structures in PBEsol, corrected for its size, and set against HSE06's band edges", "program": "VASP 6.6.1, with our DFT code for the band edges and the permittivity, and pydefect 0.10.1 for the correction", "known_error": "Hydrogen's levels were 0.07 eV from measured ones on average in eight semiconductors, though in wide gaps it came out deep where a shallow state is also seen; formation energies were 0.5 eV off for Schottky and Frenkel pairs, nearly all in halides, and a like calculation of neutral oxygen vacancies was 0.8 eV off."}, "notes": ["Charges from +1 to −1 were calculated, in a supercell of 112 atoms whose images lie 11.7 Å apart. There, at one mean-value k-point, away from Γ, VASP relaxed twelve defect structures with PBEsol, and then, with r²SCAN, the best at each charge that the defect held. A relaxation stops, often at its first step in the second functional, once it is predicted to gain under 4 meV more in the first or 8 meV in the second, and that gain is counted. One that runs out of steps may have up to 50 meV left. The size correction (after Kumagai and Oba) uses a static permittivity of 9.5 to 9.6 by axis.", "Only its likeliest places were calculated, so a lower one may have been missed. Only the nearest neighbours are listed, so longer bonds may be left out. HSE06 often makes so wide a gap too narrow, by a few tenths of an eV or, in the widest, by over 2 eV, so levels may lie further from one edge or both than is given, and one just inside the true gap may be missed. The edges' error also passes into the formation energies of charged states, and of those with a shallow or localised carrier.", "The remaining notes are on the crystal's structure and ground state.", "The gap in r²SCAN is typically 20 to 30% too narrow, by our tests."], "structure": {"cell": {"a": 5.849, "c": 8.264}, "sites": [["Mg", "4a", 0, 0.2448, 0], ["Ga", "4b", 0.5, 0.2427, 0], ["Ga", "4c", 0.2533, 0.2533, 0.375], ["O", "8d", 0.0106, 0.2579, 0.751], ["O", "8d", 0.258, 0.4865, 0.9899]], "relaxed_in": "r²SCAN", "starting_structure": "a calculated one from the Open Quantum Materials Database"}, "values": {"host_band_gap_eV": 4.76, "stable_charges": [1, -1], "transition_levels": [{"charges": "+1/-1", "above_valence_band_eV": 4.27, "below_conduction_band_eV": 0.49}], "formation_energy_with_fermi_level_at_valence_band_top_eV": {"+1": -1.58, "-1": 6.96}, "formation_energy_with_fermi_level_in_mid_gap_eV": 0.8, "growth_for_these_energies": {"favours_the_defect": "most", "chemical_potentials_from_elements_at_0_K_eV": {"H": -0.71}, "in_equilibrium_with": ["H₂ gas at 1000 K and 1 bar"]}}, "ground_state": {"method": "r²SCAN", "program": "our DFT code", "energy_above_hull_meV_per_atom": 0, "magnetic_order": "none"}, "notes_on_the_results": {"notes": ["Aligned by the mean electrostatic potential, HSE06's valence-band top lies 0.81 eV below r²SCAN's, and its conduction-band bottom 0.29 eV above r²SCAN's, whose gap is 3.66 eV with the supercell's settings. Unless it is said below, a deep level stays put while those edges move, so its depth changes by that edge's shift.", "The level (+1/−1) takes more than one electron at once (negative U), and there the charge 0 lies 0.44 eV higher by a hydrogen-like estimate.", "At a charge of +1, it has 1 O at 0.99 Å. At a charge of −1, it has 2 Ga at 1.62 Å.", "H₂ is taken as no richer than at 1000 K and 1 bar, and all else is at 0 K. Steam and hydrogen's other gaseous compounds are counted only as solids at 0 K, so in a crystal that hydrogen reduces easily the true formation energy is higher. With the Fermi level less than 1.58 eV above the valence-band top its energy is below zero, so it would form until it had pushed the Fermi level back."]}, "run_times": {"this_property": ["Our DFT code, r²SCAN single point (28 atoms, 36 k-points): 18 s on 4 vCPUs (AMD EPYC).", "Our DFT code, HSE06 single point (28 atoms, 32 k-points): 75 s on 16 vCPUs (AMD EPYC).", "Our DFT code, r²SCAN single point with band energies (28 atoms, 64 k-points, bands at 4 k-points): 19 s on 4 vCPUs (Intel Xeon).", "Our DFT code, r²SCAN DFPT Γ-point phonons, permittivity and Born charges with their ground state (28 atoms, 36 k-points, further k-points of its own for the field's response): 76 s on 16 vCPUs (AMD EPYC).", "pydefect, finite-size charge corrections, 16 runs: 2 to 3 s each on 4 vCPUs (AMD EPYC), summing to 36 s.", "Its runs, timed or not, include those on the perfect crystal, and any on an element, but not those behind its hull of competing phases."]}}